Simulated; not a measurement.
{"formula": "ScNiGa2", "space_group": "Cmcm", "property": "vacancy", "of": {"defect": "Ni vacancy", "charge": 0}, "method": {"name": "r²SCAN supercell, relaxed in a fixed cell", "program": "dft", "known_error": "In 25 pure metals the vacancy's energy was 0.3 eV from the measured one on average and up to 1.1 eV off; no alloy or metallic compound was checked, and of magnetic compounds only two oxides, whose O vacancies were 0.3 and 0.9 eV too high."}, "notes": ["It is in a supercell of 48 atoms that repeats every 9.5 Å.", "In the compound the chemical potential of Ni is at most its element's, and wherever it is lower, the vacancy costs less by as much."], "values": {"formation_energy_with_its_atom_put_in_its_element_eV": 1.75, "the_same_with_no_atom_moved_eV": 1.83, "element_as": "ferromagnetic fcc Ni (space group Fm-3m)", "change_of_net_moment_muB": 0.0}, "structure": {"cell": {"a": 4.007, "b": 9.518, "c": 6.415}, "sites": [["Sc", "4c", 0, 0.0749, 0.25], ["Ni", "4c", 0, 0.7931, 0.25], ["Ga", "8f", 0, 0.3619, 0.0504]], "relaxed_in": "r²SCAN", "starting_structure": "a measured one from the Crystallography Open Database"}, "ground_state": {"method": "r²SCAN", "program": "dft", "energy_above_hull_meV_per_atom": 0, "magnetic_order": "none"}, "notes_on_the_results": {"notes": ["Relaxing moves the nearest atoms: 6 Ga by 0.05 Å inwards on average; 3 Sc by 0.01 Å inwards on average.", "A learned potential (PET-OMat) gave DFT its first guess, and found no other low minimum by pushing the atoms around this vacancy."]}, "run_times": {"this_property": ["The learned potential PET-OMat, relaxations of a supercell with a vacancy (47 atoms, 1 defect position): 25 s on 16 vCPUs (Intel Xeon).", "r²SCAN relaxation in a fixed cell, 2 runs (3×3×3 k-mesh): 27 s (47 atoms, 3 steps) and 31 s (48 atoms, 4 steps) on 16 vCPUs (AMD EPYC).", "r²SCAN single point, 3 runs (47 atoms): from 51 s (3×3×3 k-mesh, spin-polarised) to 2.1 min (6×6×6 k-mesh) on 16 vCPUs (AMD EPYC), summing to 3.8 min.", "r²SCAN single point, 3 runs: from 12 s (8 atoms, 162 k-points) to 65 s (47 atoms, 3×3×3 k-mesh) on 4 vCPUs, summing to 96 s.", "Together these used 90 vCPU-minutes.", "Its runs, timed or not, include those on the perfect crystal, but not any shared ones behind its element's energy."]}}